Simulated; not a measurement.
{"formula": "Mg2GaPN4", "space_group": "Pmn2_1", "property": "point defect", "of": {"defect": "Zn on Ga's site"}, "method": {"name": "r²SCAN supercell at one k-point, searched from several starting structures in PBEsol, corrected for its size, and set against HSE06's band edges", "program": "VASP 6.6.1, with our DFT code for the band edges and the permittivity, and pydefect 0.10.1 for the correction", "known_error": "Twenty-four acceptors' levels were 0.26 eV from measured ones on average, and mostly too deep, and localised holes were up to 0.8 eV too deep; formation energies were 0.5 eV off for Schottky and Frenkel pairs, nearly all in halides, and a like calculation of neutral oxygen vacancies was 0.8 eV off."}, "notes": ["Charges from +1 to −1 were calculated, in a supercell of 64 atoms whose images lie 9.8 Å apart. There, at one mean-value k-point, away from Γ, VASP relaxed nine defect structures with PBEsol, and then, with r²SCAN, the best at each charge that the defect held. A relaxation stops, often at its first step in the second functional, once it is predicted to gain under 4 meV more in the first or 8 meV in the second, and that gain is counted. One that runs out of steps may have up to 50 meV left. The size correction (after Kumagai and Oba) uses a static permittivity of 7.3 to 9.7 by axis.", "The remaining notes are on the crystal's structure and ground state.", "The gap in r²SCAN is typically 20 to 30% too narrow, by our tests."], "caution": "Some of these results are doubtful; see the notes after them.", "values": {"host_band_gap_eV": 4.05, "stable_charges": [0, -1], "further_charges_may_be_stable": true, "transition_levels": [{"charges": "0/-1", "above_valence_band_eV": 0.89, "below_conduction_band_eV": 3.16, "kind": "hole localised at the defect"}], "formation_energy_with_fermi_level_at_valence_band_top_eV": {"0": 1.91, "-1": 2.8}, "formation_energy_with_fermi_level_in_mid_gap_eV": 0.77, "growth_for_these_energies": {"favours_the_defect": "most", "chemical_potentials_from_elements_at_0_K_eV": {"Zn": 0.0, "Ga": -0.28}, "in_equilibrium_with": ["the phases into which the crystal would decompose, in its place", "N₂ gas at 1000 K and 1 bar", "elemental Zn", "solid GaN from the Materials Project"]}, "unpaired_electrons": {"0": 1, "-1": 0}}, "structure": {"cell": {"a": 6.144, "b": 5.633, "c": 5.075}, "sites": [["Mg", "4b", 0.2479, 0.171, 0], ["Ga", "2a", 0, 0.3542, 0.4933], ["P", "2a", 0, 0.6644, 0.9904], ["N", "2a", 0, 0.3924, 0.1112], ["N", "2a", 0, 0.6553, 0.667], ["N", "4b", 0.2226, 0.8126, 0.089]], "relaxed_in": "r²SCAN", "starting_structure": "a calculated one from the Alexandria database"}, "ground_state": {"method": "r²SCAN", "program": "our DFT code", "energy_above_hull_meV_per_atom": 34, "magnetic_order": "none"}, "notes_on_the_results": {"notes": ["Aligned by the mean electrostatic potential, HSE06's valence-band top lies 0.68 eV below r²SCAN's, and its conduction-band bottom 0.24 eV above r²SCAN's, whose gap is 3.13 eV with the supercell's settings. Unless it is said below, a deep level stays put while those edges move, so its depth changes by that edge's shift.", "At the level (0/−1) the hole is localised on a single N (one with 2 Mg, 1 P and 1 Zn neighbours). Its energy is taken from the orbital that it empties, in the distorted cell with that orbital filled, since r²SCAN would spread it out, and moves with the valence-band top from r²SCAN to HSE06. In our tests holes that spread this far over their neighbours came out 0.2 to 0.3 eV too deep in a cell of the usual size. It isn't known whether the defect can turn positive, since no starting structure put a second hole into the first one's distortion.", "At a charge of −1, it has 4 N at 1.99 to 2.10 Å, where Ga had 4 N at 1.91 to 2.01 Å. At a charge of 0 the defect has the localised hole. 49% of its orbital is on one N, with 21% in all on three more N nearby. The first N's bond to P, of 1.61 Å, lengthens by 0.05 Å, its 2 bonds to Mg, of 1.99 Å, lengthen by 0.07 Å, and its bond to Zn, of 1.99 Å, lengthens by 0.04 Å.", "These energies put the crystal 34 meV per atom above its competing phases of other formulas, so it is taken as level with them, which narrows the chemical potentials' range or fixes them.", "The following capture's numbers are only for information, and aren't settled, since the carrier is loosely trapped, and in GaN such a one's emission came out 0.8 eV too low. At a charge of 0 the defect can capture an electron from the conduction-band bottom, which frees 3.16 eV. The atoms then move, by 1.0 amu^½ Å in mass-weighted distance, and give 0.57 eV to phonons, so the emission peaks at 2.59 eV. Of that relaxation, 0.23 eV is the correction for the cell's size, mostly for the ions' polarisation beyond it. The motion and its forces are only those within the cell. By the forces that set off that motion, the phonons' mean energy is 81 meV, and so the Huang–Rhys factor is 7.0. That makes the band 0.51 eV wide at half its height in the cold, and 0.53 eV at 300 K. The two states' parabolas cross 2.9 eV up, which is the classical barrier to capture without light. Any error in HSE06's gap passes into these energies.", "By this method a hole also traps itself in the perfect crystal, by perhaps 0.16 eV, so no more than the rest of its depth binds it to the defect.", "N₂ is taken as no richer than at 1000 K and 1 bar, and all else is at 0 K. With the Fermi level less than 1.25 eV below the conduction-band bottom its energy is below zero, so it would form until it had pushed the Fermi level back.", "Only the nearest neighbours are listed, so longer bonds may be left out. HSE06 often makes so wide a gap too narrow, by a few tenths of an eV or, in the widest, by over 2 eV, so levels may lie further from one edge or both than is given, and one just inside the true gap may be missed. The edges' error also passes into the formation energies of charged states, and of those with a shallow or localised carrier."]}, "run_times": {"this_property": ["Our DFT code, r²SCAN single point (16 atoms, 54 k-points): 19 s on 4 vCPUs (Intel Xeon Platinum 8375C).", "Our DFT code, HSE06 single point with band energies (16 atoms, 36 k-points, bands at 1 k-point): 40 s on 16 vCPUs (AMD EPYC).", "Our DFT code, r²SCAN single point with band energies (16 atoms, 108 k-points, bands at 4 k-points): 10 s on 4 vCPUs (Intel Xeon 6975P-C).", "Our DFT code, r²SCAN DFPT Γ-point phonons, permittivity and Born charges with their ground state (16 atoms, 54 k-points, further k-points of its own for the field's response): 47 s on 16 vCPUs (AMD EPYC).", "pydefect, finite-size charge corrections, 17 runs: 2 to 3 s each on 4 vCPUs (AMD EPYC), summing to 45 s.", "Its runs, timed or not, include those on the perfect crystal, and any on an element, but not those behind its hull of competing phases."]}}